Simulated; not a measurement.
{"formula": "Ta2NiRuSn2", "space_group": "I-42d", "property": "effective masses", "method": {"name": "r²SCAN without spin–orbit coupling or phonons, as the bare bands' conductivity masses, averaged over each edge's carriers at 300 K", "program": "The DFT code and BoltzTraP2 26.3.1", "known_error": "We have no test on the edges of a gap that may lie between d levels, whose masses depend strongly on the functional."}, "notes": ["A carrier's mass is the harmonic mean over directions.", "The distance to the next band is the least at one k-point, among the states within 0.1 eV of the edge.", "Coordinates of k are in the reciprocal axes of the conventional cell.", "The remaining notes are on the crystal's structure and ground state.", "In an intermetallic compound, boride, carbide or silicide of a transition metal, the gap in r²SCAN can be too wide as well as too narrow."], "structure": {"cell": {"a": 6.077, "c": 12.111}, "sites": [["Ta", "8d", 0.2524, 0.25, 0.125], ["Ni", "4a", 0, 0, 0], ["Ru", "4b", 0, 0, 0.5], ["Sn", "8d", 0.7621, 0.25, 0.125]], "relaxed_in": "r²SCAN", "starting_structure": "a calculated one from the Open Quantum Materials Database"}, "values": {"electron_mass_mₑ": 0.75, "electron_masses_by_direction_mₑ": {"in the ab plane": 0.62, "along c": 1.3}, "electron_density_of_states_mass_mₑ": 1.2, "effective_density_of_conduction_states_at_300_K_per_cm3": 3.1e+19, "conduction_bottom_at": "near k = (0, 0, 0.8)", "distance_to_the_next_conduction_band_eV": 0.0, "hole_mass_mₑ": 0.64, "hole_masses_by_direction_mₑ": {"in the ab plane": 0.62, "along c": 0.7}, "hole_density_of_states_mass_mₑ": 0.59, "effective_density_of_valence_states_at_300_K_per_cm3": 1.1e+19, "valence_top_at": "Γ", "distance_to_the_next_valence_band_eV": 0.35}, "ground_state": {"method": "r²SCAN", "program": "dft", "energy_above_hull_meV_per_atom": 0, "magnetic_order": "none"}, "run_times": {"this_property": ["r²SCAN single point with band energies, 3 runs (12 atoms, 5×5×5 k-mesh): from 15 s (bands at 1 k-point) to 23 s (bands at 30 k-points) on 4 vCPUs (AMD EPYC), summing to 57 s.", "r²SCAN single point with band energies, 4 runs (12 atoms, 5×5×5 k-mesh): from 20 s (bands at 141 k-points) to 40 s (bands at 320 k-points) on 16 vCPUs (AMD EPYC), summing to 1.9 min.", "BoltzTraP2, band interpolation and Boltzmann transport (12 atoms, 6 bands, 294 irreducible k-points): 8 s on 4 vCPUs (AMD EPYC).", "Together these used 34 vCPU-minutes."]}}